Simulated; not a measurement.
{"film": "amorphous In–Ga–Zn oxide (In:Ga:Zn = 1:4:1)", "atoms_in_a_cell": {"In": 12, "Ga": 48, "Zn": 12, "O": 102}, "method": "Plane-wave PAW calculations in our DFT code, on periodic amorphous cells of about 72 metal atoms, which a learned potential quenched and r²SCAN relaxed. The other methods are single points there, and the nuclei are at rest. DD-PBE0 has 1/ε∞ of exact exchange, and HISS is a double range-separated hybrid. DD-RSH-CAM has Thomas and Fermi's range here, counting the d shells, which isn't fitted to ε(q) as the published method's is. In the gaps that share is 0.294 and that range 1.29 Å⁻¹, while for ε∞ DD-PBE0's share is 1.11 over r²SCAN's ε∞ of the cell. The structures are from the one k-point (¼, ¼, ¼), and the levels and masses from a 2×2×2 mesh that includes Γ. Permittivities are by perturbation theory, with the field on a shifted 2×2×2 mesh. The middle of the smooth cutoff is at 540 eV, or 510 in the hybrids and 570 in TASK, and the ageing's trials were at 330.", "film's_making": "The film is modelled by 8 cubic, periodic and stoichiometric cells of 174 atoms, with no surface and no hydrogen of their own. A learned potential cooled each from a melt, at 10 K/ps from 1,900 to 700 K, at no pressure. r²SCAN relaxed the cells to zero pressure, though a cube keeps a shear stress of about 1 GPa, and aged them: it put a vacancy (neutral, and +2) or a proton at each O, or a hydride beside each metal atom, relaxed, undid that and relaxed again, and kept any form that was over 0.04 eV lower with no O–O or metal–metal bond. A wider search can still find lower ones. A sputtered or ALD film isn't made so, and its structure may differ.", "definitions": "The gap is from the highest filled level to the lowest empty one. The former is a localised tail state, so it isn't a Tauc gap. An edge's zero is the electrostatic potential within 0.5 Å of the O nuclei, less the free atom's, as a mean. It depends on the PAW datasets, so only changes between films in one method mean anything. Those aren't band offsets, since the zero moves with O's neighbours, as a core level does. The mass is the mean of three at the conduction band's minimum, with no carriers. The ions' part is harmonic and at fixed strain, and one soft mode can raise it greatly, so a film's is its cells' median. A metal atom is bonded to each O within 2.65 Å for In, 2.4 for Ga and 2.5 for Zn. The number of atoms that a state is spread over is the inverse of the sum of their shares' squares. Bragg strength is the mean of the three largest |⟨exp(ik·r)⟩|², and crystal-like atoms are counted by Steinhardt's q₆, each for the more ordered of the cations and the anions. A cell that passed 0.35 or 25% was dropped.", "known_errors": "In one cell of InGaZnO₄, Γ alone gave gaps within 0.05 eV (1.1%) of this mesh's in r²SCAN, TASK, HSE06, PBE0, DD-RSH-CAM and G₀W₀, and finer meshes raised r²SCAN's ε∞ by 0.4%. G₀W₀'s gap there, at Γ, was 21% wider from HSE06 than from r²SCAN. Before any ageing, eight cells of InGaZnO₄ that were three times as large had mean gaps at Γ 11 ± 4% narrower in r²SCAN and 7 ± 2% in HSE06 than eight of this size (with standard errors). So the gap isn't converged in size, probably since a larger cell holds a deeper tail state. In r²SCAN those cells were 1.3 ± 0.8% denser, and their mean bonds 0.1 to 0.2% longer. For ten cells drawn at random across the films, r²SCAN in VASP (at 600 eV, with its own PAW datasets) gave gaps at Γ 1.2 to 2.7% narrower than our DFT code's, and pressures of 0.8 to 1.1 GPa, which our DFT code's stiffnesses turn into 0.8 to 1.2% more volume. With harder datasets, at 750 eV and Γ alone, one of them had −0.6 GPa.", "lab_check": "Against measured films, r²SCAN's densities of InGaZnO₄, In₂O₃ and Ga₂O₃ were 2.3% off and the peaks of six bond lengths 0.9% (root mean squares), within our bars of 5 and 2%. Ten measured gaps, of eight compositions from In:Ga:Zn 1:0:1 to Ga₂O₃, were compared with the nearest of ours. On average HSE06's were 21% too narrow, which misses our bar of 15%, r²SCAN's 56%, TASK's 25% and those of G₀W₀ on r²SCAN 6%, while HISS's were 8% too wide, DD-PBE0's 9% and DD-RSH-CAM's 34%. A measured gap is an extrapolated onset, which leaves out the tail states that set these. HSE06's changes with composition were off by 18% of the measured changes (0.14 eV), within our bar of 50%. With no bar set, for InGaZnO₄ and Ga₂O₃ the root of DD-PBE0's ε∞ was 3 to 5% under the refractive index at 620 to 980 nm, and that ε∞ with the ions' part was 1 and 10% over the static permittivity. The masses and edges weren't checked.", "cell": 7, "structure_in_r²SCAN": {"cube's_side_Å": 12.8856, "positions_Å": ["In 12.046 1.243 12.124", "In 1.732 3.343 0.151", "In 4.862 10.053 4.801", "In 5.109 7.819 7.171", "In 9.243 2.833 9.925", "In 10.580 10.741 10.429", "In 2.325 9.646 7.531", "In 12.676 9.059 2.949", "In 11.894 8.281 0.065", "In 10.479 0.473 6.912", "In 6.332 5.706 9.911", "In 3.781 0.628 1.880", "Ga 5.535 3.178 12.780", "Ga 9.072 2.571 0.600", "Ga 8.113 6.018 7.068", "Ga 7.832 12.209 5.375", "Ga 3.828 11.662 11.614", "Ga 0.604 4.261 6.285", "Ga 7.566 3.968 4.896", "Ga 9.198 6.688 4.040", "Ga 7.871 8.731 9.401", "Ga 4.949 2.757 4.490", "Ga 8.559 12.476 2.216", "Ga 1.660 5.631 10.692", "Ga 3.355 12.514 8.471", "Ga 3.017 5.388 4.957", "Ga 10.457 4.438 5.941", "Ga 11.445 11.697 0.993", "Ga 1.795 10.778 0.903", "Ga 12.121 2.318 8.484", "Ga 2.016 8.210 4.854", "Ga 1.675 3.397 3.303", "Ga 11.682 3.265 2.123", "Ga 1.956 7.839 0.273", "Ga 4.754 0.126 5.394", "Ga 4.207 5.846 12.146", "Ga 5.931 0.800 10.296", "Ga 1.016 10.193 10.742", "Ga 11.591 4.595 12.033", "Ga 1.719 11.499 4.893", "Ga 2.915 2.307 7.029", "Ga 12.066 7.209 5.722", "Ga 5.369 4.605 7.034", "Ga 4.035 3.322 9.912", "Ga 10.287 8.213 7.979", "Ga 10.767 10.385 5.717", "Ga 0.811 0.658 2.516", "Ga 1.554 1.315 10.120", "Ga 8.069 12.730 8.756", "Ga 8.658 8.631 12.410", "Ga 7.967 4.944 12.352", "Ga 1.882 6.648 7.689", "Ga 12.123 5.464 8.732", "Ga 5.413 10.597 9.171", "Ga 6.050 6.708 4.501", "Ga 7.373 7.299 1.592", "Ga 6.348 0.171 0.460", "Ga 4.401 8.168 1.860", "Ga 12.752 1.560 5.333", "Ga 10.352 6.021 1.345", "Zn 9.738 1.765 3.966", "Zn 3.544 5.069 2.053", "Zn 5.768 8.761 11.669", "Zn 0.075 11.931 8.031", "Zn 6.991 1.981 7.205", "Zn 8.050 8.991 5.715", "Zn 6.446 10.049 1.603", "Zn 9.709 9.457 2.714", "Zn 8.994 0.142 11.799", "Zn 9.598 5.879 9.877", "Zn 0.408 5.980 2.804", "Zn 3.410 8.121 10.177", "O 11.191 11.439 7.148", "O 8.354 0.284 6.955", "O 10.067 2.418 2.172", "O 2.318 5.165 6.731", "O 0.597 4.676 11.749", "O 12.883 2.408 3.307", "O 0.697 8.835 11.954", "O 6.868 11.845 1.792", "O 6.192 8.365 5.438", "O 8.636 7.800 7.177", "O 4.175 12.870 10.185", "O 12.581 1.560 10.107", "O 4.227 1.177 3.864", "O 8.032 6.970 9.808", "O 3.512 3.998 3.712", "O 12.363 0.395 1.251", "O 1.610 1.589 11.923", "O 3.010 6.964 3.925", "O 2.144 9.418 9.564", "O 2.124 1.981 1.975", "O 1.550 4.607 1.836", "O 8.092 6.794 12.763", "O 3.465 7.387 8.334", "O 9.274 3.446 4.872", "O 7.070 3.876 6.699", "O 0.213 7.441 4.234", "O 1.294 11.191 6.673", "O 6.389 12.131 9.023", "O 3.545 11.666 4.857", "O 7.547 9.382 11.150", "O 2.547 6.968 11.632", "O 10.884 7.998 1.912", "O 1.208 8.003 6.612", "O 6.110 11.620 5.420", "O 3.574 8.886 5.957", "O 9.377 12.378 9.920", "O 8.678 8.400 3.992", "O 12.572 0.966 7.275", "O 6.280 9.120 8.507", "O 1.502 9.826 4.038", "O 12.460 5.838 6.862", "O 2.883 9.264 1.011", "O 6.219 3.835 3.774", "O 12.795 10.403 1.228", "O 8.444 0.258 3.912", "O 2.113 12.192 2.004", "O 5.928 6.869 2.709", "O 3.255 4.715 10.777", "O 4.035 10.880 7.997", "O 6.095 1.459 5.616", "O 4.578 12.174 0.304", "O 12.198 3.095 0.300", "O 5.816 8.428 0.638", "O 0.808 0.128 4.326", "O 11.567 5.073 2.384", "O 0.896 6.317 9.217", "O 3.757 0.658 7.011", "O 7.395 1.630 9.166", "O 10.315 9.270 11.963", "O 1.493 2.526 5.901", "O 4.822 5.905 5.676", "O 9.554 4.980 7.492", "O 11.233 8.682 6.487", "O 11.896 3.336 5.856", "O 3.648 6.693 0.991", "O 10.280 2.099 8.323", "O 7.399 3.370 0.288", "O 6.380 6.199 7.759", "O 4.234 3.333 6.235", "O 4.675 10.172 10.833", "O 9.872 1.964 11.757", "O 5.019 9.560 2.865", "O 0.142 3.859 8.277", "O 11.217 6.355 12.575", "O 11.020 4.480 10.209", "O 0.625 7.530 1.489", "O 10.960 12.195 12.130", "O 8.211 9.008 1.318", "O 1.141 4.809 4.472", "O 6.968 0.093 11.624", "O 5.935 5.024 11.969", "O 10.597 6.125 5.037", "O 9.514 9.522 9.035", "O 8.408 0.769 0.800", "O 8.756 6.122 2.345", "O 3.890 4.060 0.361", "O 11.228 10.092 3.999", "O 5.157 2.377 11.043", "O 8.891 10.709 5.675", "O 5.007 7.156 10.834", "O 11.017 6.951 9.064", "O 5.200 4.210 8.840", "O 2.728 2.386 8.966", "O 5.411 1.674 1.030", "O 8.165 4.501 10.498", "O 2.032 11.272 11.962", "O 1.677 12.639 9.158", "O 11.046 0.844 4.983", "O 9.902 11.286 1.867", "O 12.508 10.853 9.771", "O 9.744 4.415 0.146", "O 7.728 5.937 5.100"], "greatest_shear_stress_from_being_held_cubic_GPa": 1.2}, "network_in_r²SCAN": {"percent_of_atoms_by_their_number_of_bonds": {"In": {"5": 50, "6": 50}, "Ga": {"4": 54, "5": 40, "6": 6}, "Zn": {"4": 58, "5": 42}, "O": {"2": 3, "3": 65, "4": 32}}, "bonds'_quartiles_Å": {"In–O": [2.099, 2.142, 2.217], "Ga–O": [1.848, 1.884, 1.952], "Zn–O": [1.962, 1.995, 2.054]}, "percent_of_linked_polyhedra_that_share": {"a corner": 83, "an edge": 17, "a face": 0}, "radius_of_a_cell's_widest_void_to_the_nuclei_Å": 2.4, "Bragg_strength": 0.13, "percent_of_crystal-like_atoms": 1, "mean_Bader_charges_e": {"In": 1.96, "Ga": 1.96, "Zn": 1.34, "O": -1.31}}, "edge_states_in_HSE06": {"highest_filled": {"atoms_that_it_is_spread_over": 11, "percent_on": {"In": 1, "Ga": 3, "Zn": 15, "O": 82}}, "lowest_empty": {"atoms_that_it_is_spread_over": 144, "percent_on": {"In": 14, "Ga": 27, "Zn": 7, "O": 52}}}, "warnings_on_these_values": ["permittivities: soft_polar_mode"], "values": {"gap, in eV": {"r²SCAN": 1.79, "TASK": 2.85, "HSE06": 2.99, "HISS": 3.94, "DD-PBE0": 4.14, "DD-RSH-CAM": 5.01, "G₀W₀ on r²SCAN": 3.67}, "valence edge against a reference at the O atoms, in eV": {"r²SCAN": -10.09, "TASK": -10.6, "HSE06": -10.97, "HISS": -11.98, "DD-PBE0": -11.71, "DD-RSH-CAM": -12.58}, "conduction edge against a reference at the O atoms, in eV": {"r²SCAN": -8.31, "TASK": -7.75, "HSE06": -7.98, "HISS": -8.05, "DD-PBE0": -7.57, "DD-RSH-CAM": -7.57}, "electron's effective mass, in m₀": {"r²SCAN": 0.268, "TASK": 0.326, "HSE06": 0.288}, "optical permittivity ε∞": {"r²SCAN": 3.74, "DD-PBE0": 3.4}, "ions' part of the static permittivity": {"r²SCAN": 8.5}, "density, in g/cm³": {"r²SCAN": 5.54}, "mean In–O bond, in Å": {"r²SCAN": 2.176}, "mean Ga–O bond, in Å": {"r²SCAN": 1.911}, "mean Zn–O bond, in Å": {"r²SCAN": 2.015}, "mean number of bonds of In": {"r²SCAN": 5.5}, "mean number of bonds of Ga": {"r²SCAN": 4.52}, "mean number of bonds of Zn": {"r²SCAN": 4.42}, "mean number of bonds of O": {"r²SCAN": 3.29}}, "ageing_in_r²SCAN": {"trials": 387, "of_which_lowered_the_cell": 1, "lower_forms_taken": 1, "each_cell's_fall_in_energy_eV": [0.04], "like_trials_afterwards_at_random_sites": 24, "falls_of_over_0.04_eV_in_those": []}, "note_on_the_runs": "A run of the ageing, or of its test, holds dozens to hundreds of relaxations, of which only the longest gives the steps and atoms below. A figure in a warning there is one run's.", "run_times": ["anneals by molecular dynamics, and relaxations with a learned potential, and not DFT, 7 runs (174 atoms): 115 to 1,141 s each on one shared H100.", "r²SCAN relaxation of the atoms and the volume, in our DFT code (174 atoms): 35 s on 16 vCPUs (AMD EPYC).", "r²SCAN relaxations that age the cell, in our DFT code, 2 runs (173 atoms): 126 to 1,212 s each on one H200.", "r²SCAN relaxation of the atoms and the volume, in our DFT code (174 atoms): 8 s on one H200.", "permittivities by perturbation theory, in r²SCAN and then DD-PBE0, in our DFT code (174 atoms): 188 s on one H200.", "single points in r²SCAN, TASK, HSE06, HISS, DD-PBE0, DD-RSH-CAM, with the search for lower states, in our DFT code (174 atoms): 196 s on one H200.", "G₀W₀ on r²SCAN, in our DFT code (174 atoms): 52 s on one H200.", "effective masses by perturbation theory, in r²SCAN, TASK and HSE06, in our DFT code (174 atoms): 22 s on one H200.", "r²SCAN relaxations that test the cell's ageing, in our DFT code (173 atoms): 93 s on one H200."]}